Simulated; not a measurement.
{"material": "amorphous In₄₉Mg₂₈Sn₁₇Al₆ oxide", "family": "amorphous oxide semiconductors", "design": {"base": "In", "second": "Sn", "second_percent": 17, "third": "Al", "third_percent": 6, "fourth": "Mg", "fourth_percent": 28}, "nominal_atomic_percent": {"Al": 2.45, "In": 20.04, "Mg": 11.45, "O": 59.1, "Sn": 6.95}, "method": "One cell of this glass, which learned potentials quenched from the melt and DFT then relaxed. One cell's values scatter about the glass's. Springs kept the hot anions from pairing. So fast a quench leaves more disorder than a real glass has, and the composition may really crystallise or unmix. VASP then calculated the cells in r²SCAN+rVV10 at one k-point, without spin. A cell counts as relaxed if no force is over 0.15 eV/Å. A learned potential proposes how the ions follow a strain or a field, and directions in which it slides are pinned. That can leave one cell's modulus a fifth too high. The moduli are Voigt's averages, an upper bound. Neighbours are counted within 1.32 times the cation's usual distance to its three nearest anions, and their means are over the cations. The mean bond length averages each kind of bond's median. The formation energy is from the elements' crystals and molecules, whose runs had their own cutoff and k-meshes, with no correction. The electrons' responses are plain r²SCAN's. The spectrum is of independent electrons on a finer mesh, with the empty bands raised by HSE06's shift. Tauc's line is fitted where α is 30,000 to 200,000 per cm, and no gap is given where it ends well below the cells' lowest transitions. The index is at 633 nm, from ε∞ in a finite field, with that spectrum's dispersion.", "check_against_measurements": {"summary": "Against measurements on dense films and bulk glasses of oxides and oxynitrides, this method's mean error, and its root-mean-square error in a change, were: density 1% low and 5% (45 cases); Young's modulus 18% low and 21% (29 cases); index 1% high and 3% (34 cases); dielectric constant κ 3% low and 37% (76 cases); Tauc gap 13% low and 23% (31 cases, and 1 with no value). Over amorphous materials of all sorts, they were 1% high and 2% for 50 bond lengths, and 1% high and 13% for 53 coordination numbers. No formation energy or thermal conductivity was compared.", "properties": {"density": {"bar": "met", "least_change_taken_as_resolved": "12%"}, "Young's modulus": {"bar": "missed, with an error in a change of 21% (23% among films), against a bar of 11% and 64% for predicting no change", "least_change_taken_as_resolved": "26%"}, "refractive index": {"bar": "missed, with an error in a change of 4.1% among films, against a bar of 3.5% and 19% for predicting no change", "least_change_taken_as_resolved": "7%"}, "dielectric constant κ": {"bar": "missed, with an error in a change of 37% (45% among films), against a bar of 15% and 90% for predicting no change", "least_change_taken_as_resolved": "57%"}, "mean bond length": {"bar": "missed, with an error in a change of 2.7% among films, against a bar of 2% and 22% for predicting no change", "least_change_taken_as_resolved": "4%"}, "mean coordination number": {"bar": "missed, with an error in a change of 13% (15% among films), against a bar of 10% and 69% for predicting no change", "least_change_taken_as_resolved": "17%"}}}, "atoms_in_the_cell": {"Al": 3, "In": 21, "Mg": 12, "O": 62, "Sn": 7}, "density_g_per_cm3": 5.74, "youngs_modulus_gpa": 117.247, "mean_coordination": 5.256, "mean_bond_length_angstrom": 2.087, "formation_energy_ev_per_atom": -2.122, "bulk_modulus_gpa": 114.6, "shear_modulus_gpa": 44.095, "failures": [], "structure_from_the_learned_potential": {"cubic_cell_side_angstrom": 11.022, "positions_angstrom": {"Al": [[7.328, 5.301, 10.303], [1.654, 6.767, 4.734], [8.579, 10.405, 0.529]], "In": [[1.288, 0.965, 3.375], [2.968, 9.721, 0.099], [6.011, 0.502, 1.016], [2.103, 9.079, 7.95], [10.368, 4.093, 10.134], [4.627, 8.234, 6.324], [1.312, 6.757, 9.994], [9.208, 7.747, 0.305], [9.074, 2.684, 1.697], [5.902, 8.173, 0.504], [10.051, 9.439, 8.113], [6.996, 5.293, 2.881], [3.502, 6.518, 2.142], [2.197, 3.626, 0.857], [0.119, 5.83, 1.884], [9.218, 0.176, 3.588], [7.492, 6.987, 6.169], [8.376, 4.111, 7.291], [5.334, 3.604, 0.148], [4.405, 10.652, 3.903], [6.819, 8.568, 3.341]], "Mg": [[0.019, 0.626, 10.578], [9.698, 7.904, 4.156], [1.23, 9.443, 5.233], [7.484, 10.314, 6.008], [4.62, 6.346, 8.718], [5.249, 3.34, 8.232], [0.024, 1.34, 7.193], [7.302, 8.43, 8.879], [2.146, 4.237, 7.77], [4.231, 2.987, 3.108], [2.872, 1.508, 6.265], [10.978, 6.409, 6.939]], "O": [[2.21, 2.847, 2.904], [7.381, 7.035, 10.462], [10.428, 1.666, 2.913], [4.044, 9.896, 7.474], [1.716, 2.235, 7.842], [0.32, 7.824, 8.322], [8.447, 9.444, 4.354], [10.199, 7.712, 2.233], [6.036, 7.347, 7.724], [1.875, 7.739, 3.089], [5.161, 2.179, 1.588], [5.381, 9.924, 2.224], [1.897, 10.668, 9.515], [0.168, 7.642, 5.332], [10.372, 6.179, 10.915], [7.75, 8.994, 1.356], [6.504, 3.579, 6.468], [2.642, 0.013, 4.837], [1.915, 5.717, 0.802], [4.302, 0.363, 10.478], [8.04, 0.671, 1.869], [0.848, 2.064, 5.333], [9.126, 5.822, 6.571], [3.887, 7.951, 0.629], [4.261, 1.516, 7.935], [0.518, 5.379, 3.823], [3.116, 5.721, 4.199], [1.407, 5.233, 6.186], [0.783, 4.951, 8.94], [8.014, 1.011, 5.133], [8.903, 9.205, 9.94], [2.617, 8.051, 5.852], [5.553, 6.609, 5.281], [0.109, 10.086, 3.735], [8.567, 4.724, 9.257], [1.409, 1.965, 10.9], [9.458, 2.191, 10.632], [5.783, 6.958, 2.311], [0.616, 10.326, 6.886], [10.777, 3.899, 1.203], [6.568, 2.523, 9.446], [5.788, 9.479, 5.05], [4.078, 4.851, 7.468], [5.703, 5.065, 9.697], [5.608, 4.138, 4.007], [9.328, 2.393, 7.612], [8.07, 3.496, 3.42], [10.304, 10.403, 0.955], [7.386, 0.196, 10.511], [8.298, 8.77, 7.108], [3.534, 3.351, 9.985], [7.366, 4.504, 0.892], [7.995, 6.824, 4.033], [10.048, 0.364, 8.846], [3.332, 3.25, 5.356], [1.172, 8.51, 0.187], [3.008, 7.422, 8.927], [5.732, 9.225, 9.729], [5.171, 1.511, 4.252], [2.194, 10.572, 1.927], [4.079, 4.513, 1.646], [7.045, 0.183, 7.786]], "Sn": [[1.473, 3.843, 4.655], [0.696, 9.144, 2.019], [5.303, 10.903, 8.707], [4.479, 4.937, 5.502], [6.821, 2.524, 4.705], [8.239, 1.415, 9.086], [2.756, 1.556, 9.445]]}}, "structure_relaxed_by_dft": {"cubic_cell_side_angstrom": 11.004, "positions_angstrom": {"Al": [[7.335, 5.289, 10.29], [1.654, 6.756, 4.735], [8.557, 10.389, 0.525]], "In": [[1.283, 0.964, 3.362], [2.976, 9.698, 0.087], [5.994, 0.486, 1.02], [2.096, 9.072, 7.932], [10.364, 4.064, 10.106], [4.625, 8.217, 6.342], [1.307, 6.75, 9.979], [9.203, 7.742, 0.305], [9.052, 2.684, 1.685], [5.888, 8.145, 0.5], [10.028, 9.427, 8.093], [6.99, 5.277, 2.876], [3.498, 6.504, 2.146], [2.189, 3.621, 0.854], [0.104, 5.813, 1.877], [9.202, 0.176, 3.577], [7.479, 6.984, 6.149], [8.354, 4.107, 7.271], [5.328, 3.585, 0.154], [4.399, 10.625, 3.913], [6.807, 8.547, 3.334]], "Mg": [[0.037, 0.595, 10.546], [9.681, 7.883, 4.152], [1.232, 9.433, 5.218], [7.468, 10.3, 5.992], [4.614, 6.332, 8.727], [5.237, 3.341, 8.222], [0.023, 1.342, 7.167], [7.287, 8.415, 8.87], [2.145, 4.233, 7.744], [4.222, 2.986, 3.112], [2.879, 1.504, 6.248], [10.96, 6.405, 6.934]], "O": [[2.207, 2.845, 2.896], [7.376, 7.023, 10.448], [10.405, 1.678, 2.91], [4.04, 9.894, 7.468], [1.715, 2.235, 7.819], [0.316, 7.814, 8.314], [8.434, 9.425, 4.351], [10.181, 7.699, 2.235], [6.034, 7.318, 7.727], [1.882, 7.747, 3.095], [5.162, 2.169, 1.606], [5.354, 9.894, 2.229], [1.887, 10.652, 9.501], [0.169, 7.636, 5.328], [10.348, 6.16, 10.888], [7.728, 8.98, 1.353], [6.48, 3.577, 6.463], [2.635, 0.013, 4.828], [1.908, 5.714, 0.808], [4.291, 0.372, 10.466], [8.017, 0.668, 1.866], [0.837, 2.056, 5.319], [9.112, 5.82, 6.558], [3.873, 7.919, 0.619], [4.256, 1.523, 7.917], [0.521, 5.377, 3.814], [3.117, 5.724, 4.195], [1.404, 5.239, 6.17], [0.796, 4.942, 8.926], [8.003, 1.01, 5.128], [8.887, 9.197, 9.922], [2.614, 8.044, 5.857], [5.549, 6.607, 5.267], [0.109, 10.077, 3.727], [8.565, 4.712, 9.232], [1.381, 1.981, 10.856], [9.432, 2.181, 10.611], [5.773, 6.934, 2.304], [0.612, 10.319, 6.867], [10.77, 3.881, 1.199], [6.545, 2.508, 9.433], [5.779, 9.455, 5.051], [4.072, 4.85, 7.464], [5.702, 5.054, 9.697], [5.6, 4.132, 4.002], [9.32, 2.398, 7.595], [8.065, 3.486, 3.425], [10.282, 10.38, 0.952], [7.367, 0.196, 10.486], [8.274, 8.758, 7.092], [3.533, 3.345, 9.976], [7.389, 4.487, 0.894], [7.99, 6.804, 4.018], [10.032, 0.367, 8.823], [3.318, 3.254, 5.347], [1.166, 8.502, 0.18], [3.008, 7.417, 8.909], [5.711, 9.211, 9.717], [5.153, 1.503, 4.269], [2.187, 10.565, 1.902], [4.077, 4.502, 1.646], [7.039, 0.186, 7.764]], "Sn": [[1.463, 3.834, 4.642], [0.696, 9.128, 2.017], [5.301, 10.9, 8.698], [4.479, 4.935, 5.497], [6.808, 2.519, 4.7], [8.226, 1.414, 9.064], [2.749, 1.556, 9.424]]}}, "run_times": ["melt and quench on the learned potential PET-MAD-S 1.6 (with VASP's single points, to correct its pressure), 6 runs (98 to 105 atoms): 3,525 to 5,143 s each on 16 vCPUs (AMD EPYC, Intel Xeon).", "r²SCAN+rVV10 relaxation in VASP, 6 runs (98 to 105 atoms): 498 to 1,169 s each on 16 vCPUs (AMD EPYC, Intel Xeon).", "r²SCAN response to a field in VASP, 4 runs (98 to 100 atoms): 2,292 to 3,267 s each on 16 vCPUs (AMD EPYC).", "r²SCAN+rVV10 force constants in VASP, 4 runs (98 to 100 atoms): 729 to 1,234 s each on 16 vCPUs (AMD EPYC, Intel Xeon).", "r²SCAN+rVV10 elastic constants in VASP, 6 runs (98 to 105 atoms): 1,393 to 2,005 s each on 16 vCPUs (AMD EPYC, Intel Xeon).", "HSE06 levels in VASP, 4 runs (98 to 100 atoms): 250 to 376 s each on 16 vCPUs (AMD EPYC, Intel Xeon).", "r²SCAN optical spectrum in VASP, 4 runs (98 to 100 atoms): 1,402 to 2,390 s each on 16 vCPUs (AMD EPYC, Intel Xeon)."]}